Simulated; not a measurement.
{"formula": "CuGaTiTe3", "space_group": "P2_1/m", "property": "band gap", "method": {"name": "HSE06, without phonons or spin–orbit coupling, but for the values that name the coupling", "program": "dft", "known_error": "In our tests on nine compounds of Cu with an early transition metal, HSE06 was usually too wide, by 0.3 eV on average, and in two such oxides of Ag it was within 0.25."}, "notes": ["HSE06's band edges were sought on its k-mesh, at points where the ground state's bands lie at or near their edges, and where its own levels pointed to a narrower gap. So a place that symmetry doesn't fix is usually taken from those bands, and is only rough.", "The change that spin–orbit coupling makes to the gap is from HSE06 made self-consistent with it.", "Coordinates of k are in the reciprocal axes of the conventional cell.", "The remaining notes are on the crystal's structure and ground state.", "r²SCAN+rVV10 puts Cu's and Ag's filled d levels too high, so such a compound's gap is typically 0.6 to 1.1 eV too narrow, and can close."], "caution": "Some of these results are doubtful; see the notes after them.", "structure": {"cell": {"a": 8.272, "b": 3.919, "c": 9.573, "beta": 107.98}, "sites": [["Cu", "2e", 0.0793, 0.25, 0.0908], ["Ga", "2e", 0.2401, 0.25, 0.7546], ["Ti", "2e", 0.7036, 0.25, 0.6802], ["Te", "2e", 0.0781, 0.25, 0.3585], ["Te", "2e", 0.5552, 0.25, 0.3656], ["Te", "2e", 0.7428, 0.25, 0.9696]], "relaxed_in": "r²SCAN+rVV10", "starting_structure": "a calculated one from the Alexandria database"}, "values": {"band_gap_eV": 0.11, "gap_type": "indirect", "valence_top_at": "zone-boundary point k = (0.5, 0, −0.5)", "conduction_bottom_at": "near k = (0.28, 0, −0.09)", "least_direct_gap_eV": 0.19, "least_direct_gap_at": "near k = (0.44, 0, −0.09)", "band_gap_with_spin_orbit_eV": 0.11, "least_direct_gap_with_spin_orbit_eV": 0.14}, "ground_state": {"method": "r²SCAN+rVV10", "program": "dft", "energy_above_hull_meV_per_atom": 127, "band_gap_eV": 0.0, "band_gap_with_spin_orbit_eV": 0.0, "magnetic_order": "none"}, "notes_on_the_results": {"notes": ["At their nearest, the two edges' k-points lie 0.29 Å⁻¹ apart.", "In so narrow a gap the coupling may have inverted the bands, which this calculation doesn't check."]}, "run_times": {"this_property": ["HSE06 single point with band energies, 16 runs (12 atoms): from 15 s (18 k-points, bands at 5 k-points) to 49 s (48 k-points, bands at 11 k-points) on 16 vCPUs, summing to 9.0 min.", "HSE06 single point, 3 runs (12 atoms): from 16 s (18 k-points) to 25 s (48 k-points) on 16 vCPUs (AMD EPYC), summing to 64 s.", "HSE06+SOC single point with band energies, 5 runs (12 atoms, 48 k-points): from 3.4 min (bands at 4 k-points) to 9.1 min (bands at 11 k-points) on 32 vCPUs, summing to 31 min.", "Together these used 19 vCPU-hours."]}}